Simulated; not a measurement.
{"formula": "ZrOSCl6", "space_group": "P2_1/c", "property": "band gap", "method": {"name": "HSE06, without phonons or spin–orbit coupling, but for the values that name the coupling", "program": "dft", "known_error": "In our tests on crystals of molecules or rare-gas atoms, HSE06's gap was 2 to 4.6 eV narrower than our G₀W₀'s and 3.8 narrower than one measured band gap, though 0.3 above one edge of absorption."}, "notes": ["Coordinates of k are in the reciprocal axes of the conventional cell.", "The remaining notes are on the crystal's structure and ground state.", "A real form can lie above another if it is made at high pressure or temperature. DFT can also misrank two forms, as r²SCAN puts rutile above anatase, and hcp Co above bcc.", "Another structure of this formula may hold other molecules, as an isomer does, and then isn't a form of the same compound."], "caution": "The crystal's structure or ground state is in some doubt; see the notes after the results.", "values": {"band_gap_eV": 4.45, "gap_type": "direct", "valence_top_at": "Γ", "conduction_bottom_at": "Γ", "least_direct_gap_eV": 4.45, "band_gap_with_spin_orbit_eV": 4.45}, "structure": {"cell": {"a": 7.037, "b": 23.563, "c": 6.645, "beta": 115.11}, "sites": [["Zr", "4e", 0.1588, 0.0703, 0.0027], ["O", "4e", 0.1727, 0.5952, 0.7372], ["S", "4e", 0.3394, 0.6297, 0.9042], ["Cl", "4e", 0.0396, 0.5243, 0.2874], ["Cl", "4e", 0.1769, 0.1575, 0.1892], ["Cl", "4e", 0.2236, 0.6561, 0.1254], ["Cl", "4e", 0.2752, 0.1033, 0.7386], ["Cl", "4e", 0.3314, 0.7067, 0.753], ["Cl", "4e", 0.477, 0.0299, 0.256]], "relaxed_in": "r²SCAN+rVV10", "starting_structure": "a measured one from the Crystallography Open Database"}, "ground_state": {"method": "r²SCAN+rVV10", "program": "dft", "energy_above_hull_meV_per_atom": 14, "band_gap_eV": 3.53, "magnetic_order": "none"}, "notes_on_the_results": {"notes": ["The valence bands are as high at the zone-boundary point k = (0.5, 0, 0), to within 0.01 eV.", "Spin–orbit coupling doesn't change the gap in r²SCAN on this structure, and so is taken not to change HSE06's.", "The remaining notes are on the crystal's structure and ground state.", "The crystal's relaxation moved far from the starting structure.", "Its cell's b ends 9% longer than in the measured structure from which it began, which is beyond the usual error.", "The crystal lies 14 meV per atom above another structure of this formula, one from the Materials Project in space group P2_1/c too but with its atoms arranged differently."]}, "run_times": {"this_property": ["HSE06 single point with band energies (36 atoms, 9 k-points, bands at 8 k-points): 55 s on 32 vCPUs (AMD EPYC).", "r²SCAN single point (36 atoms, 12 k-points): 24 s on 4 vCPUs (AMD EPYC).", "r²SCAN single point (36 atoms, 40 k-points): 37 s on 16 vCPUs (Intel Xeon).", "r²SCAN single point with band energies, 3 runs (36 atoms, 12 k-points): from 14 s (bands at 8 k-points) to 39 s (bands at 67 k-points) on 16 vCPUs (AMD EPYC), summing to 69 s.", "r²SCAN+SOC single point with band energies (36 atoms, 12 k-points, with a search for the band edges over many further k-points): 40 s on 16 vCPUs (AMD EPYC).", "Together these used 70 vCPU-minutes.", "Of these, the runs added for a study of the band edges with spin–orbit coupling (methods run: r²SCAN, r²SCAN+SOC) used 41 vCPU-minutes.", "A calculation may also rest on runs that weren't added for it."]}}